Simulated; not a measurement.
{"formula": "C8H3B2Br4MnO3", "space_group": "P-1", "property": "orbital make-up of the electronic states", "method": {"name": "r²SCAN+rVV10, with Löwdin's projections of the states", "program": "our DFT code", "known_error": "In our tests on 61 crystals, our DFT code and VASP agreed within 0.05 eV on a centre and 1 point on a share nine times in ten, but another choice of orbitals often changes a share by 10 to 60% of itself, and typically moves a centre by 0.1 eV, or by 0.3 for an early metal's d and 0.7 for a metal's p."}, "notes": ["Our DFT code projects the states on free atoms' orbitals, made orthogonal by Löwdin's method, and our own script averages over energy, so counts and shares are approximate.", "A shell's centre is the mean energy of the middle 80% of its filled states, over all its element's atoms, and its marks are the means around their 10% and 90% points. Its count includes its share of the bonds, so a formally empty shell has one too.", "What a shell has below the lowest energy that is counted, as in the 2s bands of N, O and F, is left out, so its count can be short.", "Energies are from the valence-band top, and states are counted down to −12 eV. A shell may have gaps between its marks, so its centre is a mean and needn't be a level. Weight in a distant band can pull a mark far out, and the centre too.", "The shares of the highest filled and the lowest empty state are means over any states that are degenerate with them. Those within 0.3 eV can differ, since a flatter band nearby can outweigh that state.", "The rest of the states lies in shells that aren't named, such as most elements' outer s, or in no orbital, as between the atoms. Most metals' empty p shells aren't projected on, so their neighbours' counts and shares take in part of that weight.", "These states are calculated without spin–orbit coupling, which would split Br 4p.", "The remaining notes are on the crystal's structure and ground state.", "In a crystal of molecules, the gap in r²SCAN+rVV10 was typically 35 to 45% narrower than by G₀W₀ in our tests."], "structure": {"cell": {"a": 6.645, "b": 10.456, "c": 11.169, "alpha": 100.11, "beta": 105.71, "gamma": 105.48}, "sites": [["Mn", "2i", 0.2121, 0.1453, 0.3102], ["H", "2i", 0.0965, 0.3863, 0.3744], ["H", "2i", 0.3295, 0.7496, 0.526], ["H", "2i", 0.4194, 0.7362, 0.7709], ["B", "2i", 0.1746, 0.3368, 0.122], ["B", "2i", 0.36, 0.3235, 0.6042], ["C", "2i", 0.0827, 0.9085, 0.7348], ["C", "2i", 0.2039, 0.0298, 0.169], ["C", "2i", 0.2274, 0.0248, 0.4043], ["C", "2i", 0.2364, 0.3544, 0.3689], ["C", "2i", 0.3027, 0.3348, 0.2573], ["C", "2i", 0.3817, 0.3245, 0.4717], ["C", "2i", 0.4594, 0.7165, 0.5785], ["C", "2i", 0.4931, 0.2903, 0.2931], ["O", "2i", 0.2056, 0.961, 0.0774], ["O", "2i", 0.2367, 0.9507, 0.4689], ["O", "2i", 0.2723, 0.9404, 0.764], ["Br", "2i", 0.1025, 0.6308, 0.9114], ["Br", "2i", 0.1305, 0.3753, 0.6506], ["Br", "2i", 0.2895, 0.3071, 0.984], ["Br", "2i", 0.435, 0.7253, 0.2709]], "relaxed_in": "r²SCAN+rVV10", "starting_structure": "a measured one from the Crystallography Open Database"}, "values": {"filled_shells": {"Mn 3d": {"electrons_per_atom": 5.9, "centre_eV": -1.26, "lower_mark_eV": -5.5, "upper_mark_eV": 0.0}, "H 1s": {"electrons_per_atom": 0.7, "centre_eV": -6.26, "lower_mark_eV": -8.9, "upper_mark_eV": -4.0}, "B 2p": {"electrons_per_atom": 1.6, "centre_eV": -3.85, "lower_mark_eV": -6.9, "upper_mark_eV": -2.4}, "C 2p": {"electrons_per_atom": 2.6, "centre_eV": -4.86, "lower_mark_eV": -8.6, "upper_mark_eV": -1.4}, "O 2p": {"electrons_per_atom": 4.4, "centre_eV": -5.63, "lower_mark_eV": -8.3, "upper_mark_eV": -2.7}, "Br 4p": {"electrons_per_atom": 5.1, "centre_eV": -2.22, "lower_mark_eV": -5.1, "upper_mark_eV": -1.0}}, "shares_within_0.3_eV_of_the_valence_band_top_percent": {"Mn 3d": 59, "C 2p": 17, "O 2p": 17, "Br 4p": 4, "B 2p": 1, "the rest": 2}, "shares_within_0.3_eV_of_the_conduction_band_bottom_percent": {"B 2p": 47, "C 2p": 23, "Br 4p": 16, "Mn 3d": 7, "O 2p": 2, "the rest": 5}, "shares_of_the_highest_filled_state_percent": {"Mn 3d": 59, "C 2p": 17, "O 2p": 15, "Br 4p": 5, "B 2p": 1, "the rest": 2}, "shares_of_the_lowest_empty_state_percent": {"B 2p": 50, "C 2p": 22, "Br 4p": 15, "Mn 3d": 7, "O 2p": 1, "the rest": 5}}, "ground_state": {"method": "r²SCAN+rVV10", "program": "our DFT code", "energy_above_hull_meV_per_atom": 456, "magnetic_order": "none"}, "notes_on_the_results": {"notes": ["The remaining notes are on the crystal's structure and ground state.", "Its volume ends 5% smaller than in the measured structure from which it began. The calculation leaves out thermal and zero-point expansion."]}, "run_times": {"this_property": ["Our DFT code, r²SCAN+rVV10 single point with density of states (42 atoms, 36 k-points, 324-point k-mesh for the density of states): 2.6 min on 16 vCPUs (Intel Xeon)."]}}